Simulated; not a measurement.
{"formula": "ZnGeTeO6", "space_group": "P312", "property": "relaxed structure and formation energy", "method": {"name": "r²SCAN", "program": "dft", "known_error": "On oxides and halides in our tests, it missed measured formation enthalpies by 0.07 eV per atom and volumes by 1% on average. Its competing phases and elements may have used any of our builds. Put on one zero, their energies agreed within 0.13 meV per atom in nine of ten, but about one magnetic run in fifty ended in another state."}, "notes": ["A learned potential took the relaxation's first steps, and DFT finished it. No distortion of lower symmetry was looked for, except any that an order of spins or orbitals brings, so the crystal may be unstable against one.", "The values with spin–orbit coupling rest on a further run, with no atom moved. All the others leave it out.", "The hull is built from a list of measured and predicted phases of these elements, in the same method. Most of those were relaxed by a learned potential and then loosely by DFT, which in a few left the potential's cell as it was.", "Our list of phases has no other structure of this formula, so none was compared.", "The gap in r²SCAN is typically 20 to 30% too narrow, by our tests."], "values": {"formation_energy_eV_per_atom": -1.433, "energy_above_hull_meV_per_atom": 9, "cohesive_energy_eV_per_atom": 4.17, "band_gap_eV": 2.7, "gap_is_direct": false, "least_direct_gap_eV": 2.92, "density_g_per_cm3": 6.19, "volume_Å3_per_atom": 10.78, "magnetic_order": "none", "formation_energy_with_spin_orbit_eV_per_atom": -1.425, "band_gap_with_spin_orbit_eV": 2.7, "least_direct_gap_with_spin_orbit_eV": 2.92, "dimensions_of_bonding": 3, "is_polar": false, "nearest_neighbours_Å": {"Ge–O": 1.9, "Te–O": 1.93, "Zn–O": 2.16}, "neighbours": {"Zn": "6 O at 2.16 Å [ZnO₆ octahedron]", "Ge": "6 O at 1.90 Å [GeO₆ octahedron, angles 83 to 93°]", "Te": "6 O at 1.93 Å [TeO₆ octahedron, angles 82 to 94°]", "O": "1 Ge at 1.90 Å, 1 Te at 1.93 Å and 1 Zn at 2.16 Å"}, "shortest_distances_of_other_pairs_Å": {"Zn–Ge": 3.66}, "lowest_mixture_of_other_formulas": [{"formula": "ZnTeO4", "space_group": "Pbcn", "share_of_atoms": 0.667, "formation_energy_eV_per_atom": -1.255, "structure_is_by_analogy": true}, {"formula": "GeO2", "space_group": "P4_2/mnm", "share_of_atoms": 0.333, "formation_energy_eV_per_atom": -1.818, "structure_is_from": "the Materials Project"}], "energy_above_that_mixture_meV_per_atom": 9}, "structure": {"cell": {"a": 4.981, "c": 4.516}, "sites": [["Zn", "1a", 0, 0, 0], ["Ge", "1d", "1/3", "2/3", 0.5], ["Te", "1f", "2/3", "1/3", 0.5], ["O", "6l", 0.0047, 0.3598, 0.7306]], "relaxed_in": "r²SCAN", "before_relaxation": {"source": "a calculated one, made by putting other elements into a structure from the Materials Project or the Crystallography Open Database and relaxing it with the learned potential PET-OMat", "space_group": "P312", "cell": {"a": 5.052, "c": 4.61}, "sites": [["Zn", "1a", 0, 0, 0], ["Ge", "1d", "1/3", "2/3", 0.5], ["Te", "1f", "2/3", "1/3", 0.5], ["O", "6l", 0.0046, 0.3606, 0.7303]]}}, "notes_on_the_results": {"notes": ["Through its 6 O, Zn shares corners with 6 Ge and 6 Te. Through its 6 O, Ge shares edges with 3 Te, and corners with 6 Zn. Through its 6 O, Te shares edges with 3 Ge, and corners with 6 Zn.", "The formation energy is relative to hcp Zn, diamond Ge, trigonal Te and O₂ molecules.", "No moments survive from a start with parallel spins.", "The band gap is indirect, from a point near k = (0.67, −0.33, 0.33) to Γ. The least direct gap lies at Γ. Here k is in the reciprocal axes of the conventional cell."]}, "run_times": {"relaxation_and_ground_state": ["The learned potential PET-MAD, first guess at the structure, which DFT may not use (9 atoms): 11 s on 4 vCPUs (AMD EPYC).", "r²SCAN single point, 3 runs (9 atoms): from 6 s (80 k-points) to 11 s (8×8×8 k-mesh) on 4 vCPUs (AMD EPYC), summing to 28 s.", "r²SCAN relaxation (9 atoms, 5×5×5 k-mesh, 6 steps): 14 s on 4 vCPUs (AMD EPYC).", "r²SCAN single point with band energies, 2 runs (9 atoms, 5×5×5 k-mesh): 7 s (bands at 21 k-points) and 17 s (bands at 107 k-points) on 4 vCPUs (AMD EPYC).", "r²SCAN+SOC single point with band energies (9 atoms, 80 k-points, bands at 11 k-points): 13 s on 4 vCPUs (AMD EPYC).", "Together these used 6.0 vCPU-minutes."]}}